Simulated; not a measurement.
{"formula": "MgSeO3·2H2O", "space_group": "P2_1/c", "property": "effective masses", "method": {"name": "r²SCAN without spin–orbit coupling or phonons, as the bare bands' conductivity masses, averaged over each edge's carriers at 300 K", "program": "The DFT code and BoltzTraP2 26.3.1", "known_error": "We have no test on bands as narrow as its holes', whose masses depend strongly on the functional, and whose real carriers often hop as small polarons, while in our tests the electrons' masses of 12 semiconductors were 8% off HSE06's."}, "notes": ["A carrier's mass is the harmonic mean over directions.", "The distance to the next band is the least at one k-point, among the states within 0.1 eV of the edge.", "A density-of-states mass gives the effective density of states at 300 K, and can lie under the conductivity mass where a band isn't parabolic.", "Coordinates of k are in the reciprocal axes of the conventional cell.", "The remaining notes are on the crystal's structure and ground state.", "The gap in r²SCAN is typically 20 to 30% too narrow, by our tests."], "values": {"electron_mass_mₑ": 2.2, "electron_masses_by_direction_mₑ": {"normal to the bc plane": 1.2, "along b": 3.0, "along c": 4.6}, "electron_density_of_states_mass_mₑ": 2.4, "effective_density_of_conduction_states_at_300_K_per_cm3": 9.4e+19, "conduction_bottom_at": "zone-boundary point k = (0.5, 0, 0)", "distance_to_the_next_conduction_band_eV": 0.04, "hole_mass_mₑ": 7.4, "hole_masses_by_direction_mₑ": {"along b": 4.6, "at 13° from [101]": 10, "at 11° from [10−1]": 11}, "hole_density_of_states_mass_mₑ": 6.2, "effective_density_of_valence_states_at_300_K_per_cm3": 3.9e+20, "valence_top_at": "Γ", "distance_to_the_next_valence_band_eV": 0.0}, "structure": {"cell": {"a": 6.476, "b": 8.741, "c": 9.217, "beta": 125.24}, "sites": [["Mg", "4e", 0.1669, 0.1384, 0.0166], ["H", "4e", 0.0764, 0.1291, 0.6416], ["H", "4e", 0.298, 0.0688, 0.6294], ["H", "4e", 0.3137, -0.017, 0.2998], ["H", "4e", 0.435, 0.147, 0.3742], ["Se", "4e", 0.2336, 0.6538, 0.337], ["O", "4e", 0.0908, 0.6715, 0.7632], ["O", "4e", 0.136, 0.5942, 0.4652], ["O", "4e", 0.1607, 0.1422, 0.5818], ["O", "4e", 0.4116, 0.0645, 0.292], ["O", "4e", 0.4622, 0.2014, 0.0044]], "relaxed_in": "r²SCAN", "starting_structure": "a measured one from the Crystallography Open Database"}, "ground_state": {"method": "r²SCAN", "program": "dft", "energy_above_hull_meV_per_atom": 0, "magnetic_order": "none"}, "run_times": {"this_property": ["r²SCAN single point with band energies, 5 runs (44 atoms, 24 k-points): from 21 s (bands at 42 k-points) to 45 s (bands at 320 k-points) on 16 vCPUs (AMD EPYC), summing to 2.9 min.", "BoltzTraP2, band interpolation and Boltzmann transport (44 atoms, 6 bands, 528 irreducible k-points): 7 s on 4 vCPUs (AMD EPYC).", "Together these used 46 vCPU-minutes."]}}